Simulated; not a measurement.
{"formula": "ZrCoSn", "space_group": "Pnma", "property": "Bader charges", "method": {"name": "r²SCAN, with Bader's analysis of the density", "program": "our DFT code", "known_error": "In our tests on over 100 crystals, our DFT code's and VASP's mean charges of an element differed by 0.01 e in the median, and by about 0.3 e at most, in perchlorates, where our DFT code's match a calculation with all the electrons."}, "notes": ["A Bader charge is not an oxidation state: in a salt it's usually smaller, and in an alloy it also counts how the atoms share the space.", "Our own script averages the atoms' charges, and gives any maximum of the density on a bond between two like atoms of a non-metal or metalloid to those atoms.", "Electrons between the atoms, as in an electride, count as an atom's unless the density has a maximum there.", "The values leave out spin–orbit coupling.", "The remaining notes are on the crystal's structure and ground state.", "r²SCAN puts the magnetic metals Cr, Fe and Co too low in energy beside many of their compounds, so one that has been made can seem unstable, most of all where that element is among its competing phases."], "caution": "The crystal's structure or ground state is in some doubt; see the notes after the results.", "structure": {"cell": {"a": 6.677, "b": 4.176, "c": 7.675}, "sites": [["Zr", "4c", 0.0107, 0.25, 0.1803], ["Co", "4c", 0.2538, 0.25, 0.9023], ["Sn", "4c", 0.1648, 0.25, 0.5779]], "relaxed_in": "r²SCAN", "starting_structure": "a calculated one from the Alexandria database"}, "values": {"mean_charges_e": {"Zr": 1.47, "Co": -1.01, "Sn": -0.46}, "mean_basin_volumes_Å3": {"Zr": 15.0, "Co": 16.9, "Sn": 21.6}}, "ground_state": {"method": "r²SCAN", "program": "our DFT code", "energy_above_hull_meV_per_atom": 85, "magnetic_order": "antiferromagnetic"}, "notes_on_the_results": {"notes": ["The remaining notes are on the crystal's structure and ground state.", "Another structure of this formula, a measured one (COD 1525309) in space group P-62m, lies 64 meV per atom below the crystal.", "Only some starts reach its moments, and DFT often gives such a metal moments that the real one lacks, so this one's may not be real.", "In its magnetic order, a distortion strains the crystal by up to 0.3% and shifts atoms by up to 0.03 Å, which is averaged out in the structure that is given."]}, "run_times": {"this_property": ["Our DFT code, r²SCAN single point with Bader charges (24 atoms, 252 k-points, spin-polarised): 3.1 min on 16 vCPUs (Intel Xeon)."]}}